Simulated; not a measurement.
{"formula": "Ba3CaBi2O9", "space_group": "Immm", "property": "relaxed structure and formation energy", "method": {"name": "r²SCAN", "program": "dft", "known_error": "On oxides and halides in our tests, it missed measured formation enthalpies by 0.07 eV per atom and volumes by 1% on average. Its competing phases and elements may have used any of our builds. Put on one zero, their energies agreed within 0.13 meV per atom in nine of ten, but about one magnetic run in fifty ended in another state."}, "notes": ["A learned potential took the relaxation's first steps, and DFT finished it. No distortion of lower symmetry was looked for, except any that an order of spins or orbitals brings, so the crystal may be unstable against one.", "The values with spin–orbit coupling rest on a further run, with no atom moved. All the others leave it out. In our tests on four compounds of Pb, formation energies lay 0.12 eV per atom below measured enthalpies on average without the coupling, and 0.03 below with it.", "The hull is built from a list of measured and predicted phases of these elements, in the same method. Most of those were relaxed by a learned potential and then loosely by DFT, which in a few left the potential's cell as it was.", "Without spin–orbit coupling, which lowers free atoms of Tl, Pb, Bi and Po, the cohesive energy is too high.", "A label such as Ba1 counts that element's sites, in the structure's order.", "The formation energy is relative to bcc Ba, fcc Ca, rhombohedral Bi and O₂ molecules.", "Our list of phases has no other structure of this formula, so none was compared.", "The relaxed crystal is itself among the listed phases, one from the Materials Project."], "values": {"formation_energy_eV_per_atom": -2.241, "energy_above_hull_meV_per_atom": 0, "cohesive_energy_eV_per_atom": 4.8, "band_gap_eV": 1.02, "gap_is_direct": true, "least_direct_gap_eV": 1.02, "density_g_per_cm3": 7.09, "volume_Å3_per_atom": 15.84, "magnetic_order": "none", "formation_energy_with_spin_orbit_eV_per_atom": -2.18, "band_gap_with_spin_orbit_eV": 1.06, "least_direct_gap_with_spin_orbit_eV": 1.06, "dimensions_of_bonding": 3, "is_polar": false, "nearest_neighbours_Å": {"Bi–O": 2.03, "Ca–O": 2.25, "Ba–O": 2.91}, "neighbours": {"Ba1": "12 O at 2.91 to 3.08 Å [BaO₁₂ cuboctahedron]", "Ba2": "12 O at 3.00 to 3.15 Å [BaO₁₂ cuboctahedron]", "Ca": "6 O (2 at 2.25 and 4 at 2.26 Å) [CaO₆ octahedron]", "Bi1, Bi2 and Bi3": "6 O at 2.03 to 2.21 Å [BiO₆ octahedron]", "O1 and O3": "2 Bi at 2.09 to 2.21 Å (179 to 180° apart) and 4 Ba at 3.04 to 3.08 Å", "O2, O4 and O5": "1 Bi at 2.03 to 2.05 Å, 1 Ca at 2.25 to 2.26 Å and 4 Ba at 2.91 to 3.15 Å"}, "shortest_distances_of_other_pairs_Å": {"Ba–Bi": 3.67, "Ba–Ca": 3.68}, "lowest_mixture_of_other_formulas": [{"formula": "Ba4CaBi3O12", "space_group": "Im-3m", "share_of_atoms": 0.889, "formation_energy_eV_per_atom": -2.164, "structure_is_from": "the Materials Project"}, {"formula": "BaO2", "space_group": "I4/mmm", "share_of_atoms": 0.067, "formation_energy_eV_per_atom": -2.087, "structure_is_from": "the Materials Project"}, {"formula": "CaO", "space_group": "Fm-3m", "share_of_atoms": 0.044, "formation_energy_eV_per_atom": -3.219, "structure_is_from": "the Materials Project"}], "energy_above_that_mixture_meV_per_atom": -35}, "structure": {"cell": {"a": 6.078, "b": 8.56, "c": 18.268}, "sites": [["Ba", "4g", 0, 0.2411, 0], ["Ba", "8l", 0, 0.2528, 0.3316], ["Ca", "4i", 0, 0, 0.1666], ["Bi", "2b", 0, 0.5, 0.5], ["Bi", "2c", 0.5, 0.5, 0], ["Bi", "4j", 0.5, 0, 0.3332], ["O", "4h", 0, 0.2444, 0.5], ["O", "8l", 0, 0.2631, 0.1591], ["O", "8m", 0.2452, 0, 0.4193], ["O", "8m", 0.2555, 0, 0.2555], ["O", "8m", 0.2624, 0, 0.0793]], "relaxed_in": "r²SCAN", "before_relaxation": {"source": "a calculated one from the Materials Project", "space_group": "Immm", "cell": {"a": 6.168, "b": 8.708, "c": 18.537}, "sites": [["Ba", "4g", 0, 0.2418, 0], ["Ba", "8l", 0, 0.2527, 0.3304], ["Ca", "4i", 0, 0, 0.166], ["Bi", "2b", 0, 0.5, 0.5], ["Bi", "2c", 0.5, 0.5, 0], ["Bi", "4j", 0.5, 0, 0.3324], ["O", "4h", 0, 0.2447, 0.5], ["O", "8l", 0, 0.2616, 0.161], ["O", "8m", 0.247, 0, 0.4189], ["O", "8m", 0.2547, 0, 0.2543], ["O", "8m", 0.2602, 0, 0.0794]]}}, "notes_on_the_results": {"notes": ["Through its 12 O, Ba1 shares faces with 6 Ba, 2 Ca and 6 Bi, and corners with 12 Ba. Through its 12 O, Ba2 shares faces with 6 Ba, 3 Ca and 5 Bi, and corners with 12 Ba. Through its 6 O, Ca shares faces with 8 Ba, and corners with 6 Bi. Through their 6 O, Bi1 and Bi3 each share faces with 8 Ba, and corners with 4 Ca and 2 Bi (Bi–O–Bi 179 to 180°). Through its 6 O, Bi2 shares faces with 8 Ba, and corners with 6 Bi (Bi–O–Bi 179 to 180°).", "No moments survive from a start with parallel spins.", "The band gap is direct, at Γ.", "At its size, the gap in r²SCAN is typically 20 to 40% too narrow, by our tests, and can be under half the real one."]}, "run_times": {"relaxation_and_ground_state": ["The learned potential PET-MAD, first guess at the structure, which DFT may not use (30 atoms): 23 s on 4 vCPUs (AMD EPYC).", "r²SCAN single point, 2 runs (30 atoms): 18 s (16 k-points) and 30 s (24 k-points, spin-polarised) on 4 vCPUs (AMD EPYC).", "r²SCAN single point (30 atoms, 72 k-points): 19 s on 16 vCPUs (AMD EPYC).", "r²SCAN relaxation (30 atoms, 24 k-points, 5 steps): 11 s on 16 vCPUs (AMD EPYC).", "r²SCAN single point with band energies, 2 runs (30 atoms, 24 k-points): 10 s (bands at 11 k-points) and 15 s (bands at 58 k-points) on 16 vCPUs (AMD EPYC).", "r²SCAN+SOC single point with band energies (30 atoms, 16 k-points, bands at 8 k-points): 24 s on 16 vCPUs (AMD EPYC).", "Together these used 26 vCPU-minutes."]}}